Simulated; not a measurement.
{"formula": "YNiSb", "space_group": "F-43m", "property": "Mössbauer parameters", "of": {"nucleus": "121Sb"}, "method": {"name": "r²SCAN", "program": "dft", "known_error": "In our tests its isomer shifts missed 16 measured ones by 0.5 mm/s on average, and its quadrupole couplings missed 83 measured ones of various elements, three of them Sb's, by 10% in the median."}, "notes": ["The parameters are for atoms at rest.", "The isomer shift is against InSb, from the density at the nucleus by a straight line that is fitted to measured shifts. In our tests that line put InSb itself at +0.47 mm/s, and not at zero. How well it ranks similar crystals hasn't been tested.", "The values leave out spin–orbit coupling."], "caution": "The crystal's structure or ground state is in some doubt; see the notes after the results.", "structure": {"cell": {"a": 6.33}, "sites": [["Y", "4a", 0, 0, 0], ["Ni", "4c", 0.25, 0.25, 0.25], ["Sb", "4b", 0.5, 0.5, 0.5]], "relaxed_in": "r²SCAN", "starting_structure": "a measured one from the Crystallography Open Database"}, "values": {"sites": {"Sb": {"isomer_shift_mm_per_s": 2.15, "quadrupole_coupling_mm_per_s": 0}}}, "ground_state": {"method": "r²SCAN", "program": "dft", "energy_above_hull_meV_per_atom": 0, "magnetic_order": "none"}, "notes_on_the_results": {"notes": ["By Löwdin's projections, Sb's valence shell holds 1.50 s and 3.86 p electrons. These counts move charge from anions to cations, so they compare only between sites with like neighbours, and to about 0.03 electron. In a few test crystals an s electron was worth about −19 mm/s of shift, and a p electron +1.", "The remaining notes are on the crystal's structure and ground state.", "Without spin–orbit coupling, a narrow gap in r²SCAN of a compound of Sb, Te, Hg or Tl can be too wide as well as too narrow."]}, "run_times": {"this_property": ["r²SCAN single point with electric field gradients (3 atoms, 9×9×9 k-mesh): 6 s on 4 vCPUs (Intel Xeon).", "r²SCAN single point (3 atoms, 9×9×9 k-mesh): 6 s on 4 vCPUs (Intel Xeon).", "Together these used 48 vCPU-seconds."]}}